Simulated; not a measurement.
{"formula": "Cs2NaNpF6", "space_group": "Fm-3m", "property": "Bader charges", "method": {"name": "r²SCAN+U (U = 1 eV on Np), with Bader's analysis of the density", "program": "our DFT code", "known_error": "In our tests on over 100 crystals, our DFT code's and VASP's mean charges of an element differed by 0.01 e in the median, and by about 0.3 e at most, in perchlorates, where our DFT code's match a calculation with all the electrons."}, "notes": ["A Bader charge is not an oxidation state: in a salt it's usually smaller, and in an alloy it also counts how the atoms share the space.", "Our own script averages the atoms' charges, and gives any maximum of the density on a bond between two like atoms of a non-metal or metalloid to those atoms.", "The values leave out spin–orbit coupling.", "The remaining notes are on the crystal's structure and ground state.", "The ground state's moments on neptunium are the spins alone, without the orbital moments that spin–orbit coupling brings. The real moments on neptunium, and their order, may be quite different, or they may vanish.", "With spin–orbit coupling a gap in r²SCAN+U is usually too narrow, so it needn't be nearer the real one than the gap without.", "r²SCAN+U can choose the wrong magnetic order, or give one to a crystal that really has none."], "caution": "The crystal's structure or ground state is in some doubt; see the notes after the results.", "values": {"mean_charges_e": {"Cs": 0.91, "Na": 0.91, "Np": 2.28, "F": -0.84}, "mean_basin_volumes_Å3": {"Cs": 34.2, "Na": 8.1, "Np": 18.8, "F": 16.8}}, "structure": {"cell": {"a": 9.224}, "sites": [["Cs", "8c", 0.25, 0.25, 0.25], ["Na", "4a", 0, 0, 0], ["Np", "4b", 0.5, 0.5, 0.5], ["F", "24e", 0.25, 0, 0]], "relaxed_in": "r²SCAN+U (U = 1 eV on Np)", "starting_structure": "a calculated one from the Alexandria database"}, "ground_state": {"method": "r²SCAN+U", "program": "our DFT code", "energy_above_hull_meV_per_atom": 6, "magnetic_order": "ferromagnetic", "kind_of_order_is_decided_in_this_method": false}, "notes_on_the_results": {"notes": ["The remaining notes are on the crystal's structure and ground state.", "The magnetic order is undecided, since the lowest states are too close to rank with confidence.", "The gap depends on the order: in r²SCAN+U and on the same k-points, another state, with opposed spins and no net moment, has a gap that is 0.07 eV wider.", "An order of the f orbitals strains the crystal by up to 0.9% and shifts atoms by up to 0.05 Å, which is averaged out in the structure that is given."]}, "run_times": {"this_property": ["Our DFT code, r²SCAN+U single point with Bader charges (10 atoms, 6×6×6 k-mesh, spin-polarised): 74 s on 4 vCPUs (Intel Xeon)."]}}